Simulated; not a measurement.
{"formula": "Ni5V(PO4)6", "space_group": "R3", "property": "orbital make-up of the electronic states", "method": {"name": "r²SCAN+U (U = 2.4 eV on Ni and 1 eV on V), with Löwdin's projections of the states", "program": "our DFT code", "known_error": "In our tests on eleven compounds of Cr to Ni, VASP's U, which acts on other orbitals than our DFT code's, gave the d states 1 to 9 points more of the valence edge, in one made the lowest empty state another band's, and moved the d states' centre up by up to 0.4 eV and the anion's p down by up to 0.6 in the five where those were compared, while another choice of orbitals often changes a share by 10 to 60% of itself."}, "notes": ["Our DFT code projects the states on free atoms' orbitals, made orthogonal by Löwdin's method, and our own script averages over energy, so counts and shares are approximate.", "A shell's centre is the mean energy of the middle 80% of its filled states, over all its element's atoms, and its marks are the means around their 10% and 90% points. Its count includes its share of the bonds, so a formally empty shell has one too.", "What a shell has below the lowest energy that is counted, as in the 2s bands of N, O and F, is left out, so its count can be short.", "Energies are from the valence-band top, and states are counted down to −12 eV. A shell may have gaps between its marks, so its centre is a mean and needn't be a level. Weight in a distant band can pull a mark far out, and the centre too.", "The U lowers the filled states of the shell that it acts on and raises the empty ones, so these figures depend on its size.", "The shares of the highest filled and the lowest empty state are means over any states that are degenerate with them. Those within 0.3 eV can differ, since a flatter band nearby can outweigh that state.", "The rest of the states lies in shells that aren't named, such as most elements' outer s, or in no orbital, as between the atoms. Most metals' empty p shells aren't projected on, so their neighbours' counts and shares take in part of that weight.", "The remaining notes are on the crystal's structure and ground state.", "In our tests on oxides of divalent Mn or Ni, the gap in r²SCAN with a U was mostly too narrow, by up to 1.8 eV.", "r²SCAN+U can choose the wrong magnetic order, or give one to a crystal that really has none."], "caution": "The crystal's structure or ground state is in some doubt; see the notes after the results.", "values": {"filled_shells": {"Ni 3d": {"electrons_per_atom": 8.1, "centre_eV": -2.62, "lower_mark_eV": -5.4, "upper_mark_eV": -0.8}, "V 3d": {"electrons_per_atom": 2.8, "centre_eV": -4.51, "lower_mark_eV": -8.1, "upper_mark_eV": -1.2}, "P 3p": {"electrons_per_atom": 1.0, "centre_eV": -5.27, "lower_mark_eV": -7.0, "upper_mark_eV": -2.1}, "O 2p": {"electrons_per_atom": 5.0, "centre_eV": -3.2, "lower_mark_eV": -7.0, "upper_mark_eV": -0.6}}, "shares_within_0.3_eV_of_the_valence_band_top_percent": {"O 2p": 78, "Ni 3d": 20, "the rest": 2}, "shares_within_0.3_eV_of_the_conduction_band_bottom_percent": {"O 2p": 84, "Ni 3d": 13, "P 3p": 1, "the rest": 2}, "shares_of_the_highest_filled_state_percent": {"O 2p": 79, "Ni 3d": 19, "the rest": 1}, "shares_of_the_lowest_empty_state_percent": {"O 2p": 87, "Ni 3d": 9, "the rest": 3}}, "structure": {"cell": {"a": 8.494, "c": 20.244}, "sites": [["Ni", "3a", 0, 0, 0], ["Ni", "3a", 0, 0, 0.1393], ["Ni", "3a", 0, 0, 0.2792], ["Ni", "3a", 0, 0, 0.5037], ["Ni", "3a", 0, 0, 0.6428], ["V", "3a", 0, 0, 0.7868], ["P", "9b", 0.0002, 0.7016, 0.3933], ["P", "9b", 0.0033, 0.2971, 0.893], ["O", "9b", 0.01, 0.8097, 0.4531], ["O", "9b", 0.0427, 0.1994, 0.5724], ["O", "9b", 0.0543, 0.2192, 0.9514], ["O", "9b", 0.1365, 0.6723, 0.997], ["O", "9b", 0.1582, 0.4805, 0.4981], ["O", "9b", 0.156, 0.4875, 0.8764], ["O", "9b", 0.1595, 0.668, 0.7343], ["O", "9b", 0.1762, 0.157, 0.7196]], "relaxed_in": "r²SCAN+U (U = 2.4 eV on Ni and 1 eV on V)", "starting_structure": "a calculated one from the Alexandria database"}, "ground_state": {"method": "r²SCAN+U", "program": "our DFT code", "energy_above_hull_meV_per_atom": 120, "magnetic_order": "antiferromagnetic"}, "notes_on_the_results": {"notes": ["The remaining notes are on the crystal's structure and ground state.", "The electrons with a U may settle in several states, and this is the lowest that a search found in this cell."]}, "run_times": {"this_property": ["Our DFT code, r²SCAN+U single point with density of states (72 atoms, 4×4×4 k-mesh, 8×8×8 k-mesh for the density of states, spin-polarised): 17 min on 16 vCPUs (AMD EPYC)."]}}